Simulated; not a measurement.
{"formula": "La2Ni4PdAs3", "space_group": "P-4m2", "property": "relaxed structure and formation energy", "method": {"name": "r²SCAN", "program": "dft", "known_error": "On compounds other than oxides and halides in our tests, it missed measured formation enthalpies by 0.06 eV per atom and volumes by 1.6% on average. Its competing phases and elements may have used any of our builds. Put on one zero, their energies agreed within 0.13 meV per atom in nine of ten, but about one magnetic run in fifty ended in another state."}, "notes": ["A learned potential took the relaxation's first steps, and DFT finished it. No distortion of lower symmetry was looked for, except any that an order of spins or orbitals brings, so the crystal may be unstable against one.", "The hull is built from a list of measured and predicted phases of these elements, in the same method. Most of those were relaxed by a learned potential and then loosely by DFT, which in a few left the potential's cell as it was.", "In our tests the cohesive energies of 22 transition metals missed by 0.4 eV per atom on average, and a compound carries its elements' errors in proportion.", "The states at the Fermi level are averaged over about 0.1 eV.", "A label such as Ni1 counts that element's sites, in the structure's order.", "Our list of phases has no other structure of this formula, so none was compared."], "structure": {"cell": {"a": 4.18, "c": 9.722}, "sites": [["La", "2g", 0, 0.5, 0.2485], ["Ni", "1a", 0, 0, 0], ["Ni", "1b", 0.5, 0.5, 0], ["Ni", "2g", 0, 0.5, 0.6326], ["Pd", "1c", 0.5, 0.5, 0.5], ["As", "1d", 0, 0, 0.5], ["As", "2g", 0, 0.5, 0.8742]], "relaxed_in": "r²SCAN", "before_relaxation": {"source": "a calculated one from the Alexandria database", "space_group": "P-4m2", "cell": {"a": 4.192, "c": 9.843}, "sites": [["La", "2g", 0, 0.5, 0.2485], ["Ni", "1a", 0, 0, 0], ["Ni", "1b", 0.5, 0.5, 0], ["Ni", "2g", 0, 0.5, 0.635], ["Pd", "1c", 0.5, 0.5, 0.5], ["As", "1d", 0, 0, 0.5], ["As", "2g", 0, 0.5, 0.8739]]}}, "values": {"formation_energy_eV_per_atom": -0.823, "energy_above_hull_meV_per_atom": 64, "cohesive_energy_eV_per_atom": 4.74, "band_gap_eV": 0.0, "states_at_fermi_level_per_eV_per_atom": 0.65, "unenhanced_sommerfeld_coefficient_mJ_per_K2_per_mol_of_atoms": 1.53, "density_g_per_cm3": 8.25, "volume_Å3_per_atom": 16.99, "magnetic_order": "none", "dimensions_of_bonding": 3, "is_polar": false, "nearest_neighbours_Å": {"Ni–As": 2.35, "Ni–Pd": 2.46, "La–Ni": 3.17}, "neighbours": {"La": "8 Ni (4 at 3.17 and 4 at 3.19 Å), 6 As (4 at 3.19 and 2 at 3.22 Å) and 2 Pd at 3.22 Å [LaAs₆ trigonal prism; 1 more As at 3.64 Å]", "Ni1 and Ni2": "4 As at 2.42 Å, 4 Ni at 2.96 Å and 4 La at 3.19 Å [NiAs₄ tetrahedron, angles 105 to 119°]", "Ni3": "3 As (1 at 2.35 and 2 at 2.46 Å), 2 Pd at 2.46 Å and 4 La at 3.17 Å", "Pd": "4 Ni at 2.46 Å, 4 As at 2.96 Å and 4 La at 3.22 Å", "As1": "4 Ni at 2.46 Å, 4 Pd at 2.96 Å and 4 La at 3.22 Å", "As2": "5 Ni (1 at 2.35 and 4 at 2.42 Å) and 4 La at 3.19 Å"}, "lowest_mixture_of_other_formulas": [{"formula": "LaNi5As3", "space_group": "Cmcm", "share_of_atoms": 0.45, "formation_energy_eV_per_atom": -0.63, "structure_is_by_analogy": true}, {"formula": "LaPdAs", "space_group": "P6_3/mmc", "share_of_atoms": 0.3, "formation_energy_eV_per_atom": -1.398, "structure_is_from": "the Materials Project"}, {"formula": "Ni", "share_of_atoms": 0.15}, {"formula": "LaAs", "space_group": "Fm-3m", "share_of_atoms": 0.1, "formation_energy_eV_per_atom": -1.838, "structure_is_from": "the Materials Project"}], "energy_above_that_mixture_meV_per_atom": 64}, "notes_on_the_results": {"notes": ["Through its 6 As, La shares faces with 2 La, edges with 2 La, 9 Ni and 2 Pd, and corners with 8 La (La–As–La 125 to 136°), 10 Ni and 4 Pd. Through their 4 As, Ni1 and Ni2 each share edges with 4 La and 4 Ni, and corners with 8 La and 8 Ni (Ni–As–Ni 119 to 120°). Through its 3 As, Ni3 shares edges with 5 La and 2 Pd, and corners with 2 La, 10 Ni (Ni–As–Ni 106 to 120°) and 4 Pd. Through its 4 As, Pd shares edges with 4 La, 4 Ni and 4 Pd, and corners with 8 La, 8 Ni and 4 Pd (Pd–As–Pd 180°).", "The formation energy is relative to double hcp La, ferromagnetic fcc Ni, fcc Pd (ferromagnetic in r²SCAN, unlike the real metal; the moments lower that metal by about 10 meV per Pd atom) and black As (not its usual form).", "The LaNi₅As₃ in the mixture lies 20 meV per atom below a measured form, which is in space group Pnma (COD 7222508).", "No lower state came from starting with parallel or opposed spins."]}, "run_times": {"relaxation_and_ground_state": ["The learned potential PET-OMat, first guess at the structure, which DFT may not use (10 atoms): 7 s on 4 vCPUs (AMD EPYC).", "r²SCAN single point, 10 runs: from 16 s (10 atoms, 216 k-points, light settings) to 80 s (20 atoms, 98 k-points, spin-polarised, light settings) on 4 vCPUs (AMD EPYC), summing to 4.9 min.", "r²SCAN single point, 2 runs (20 atoms, spin-polarised, light settings): 32 s (108 k-points) and 40 s (128 k-points) on 16 vCPUs (AMD EPYC).", "r²SCAN relaxation (10 atoms, 256 k-points, 5 steps): 18 s on 16 vCPUs (AMD EPYC).", "r²SCAN single point with band energies (10 atoms, 256 k-points, bands at 144 k-points): 16 s on 16 vCPUs (AMD EPYC).", "Together these used 48 vCPU-minutes."]}}